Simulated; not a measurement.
{"formula": "Ho2(C2O4)(HPO3)2·4H2O", "space_group": "P-1", "property": "Bader charges", "method": {"name": "r²SCAN, with Bader's analysis of the density", "program": "our DFT code", "known_error": "In our tests on ten compounds of lanthanides with 4f in the core, our DFT code's charge on the lanthanide was 0.03 to 0.08 e higher than VASP's, and no other element's differed by more."}, "notes": ["Sites are numbered by element in the order of the structure's list, and are given only where an element's atoms differ by 0.05 e or more.", "A Bader charge is not an oxidation state: in a salt it's usually smaller, and in an alloy it also counts how the atoms share the space.", "Our own script averages the atoms' charges, and gives any maximum of the density on a bond between two like atoms of a non-metal or metalloid to those atoms.", "The remaining notes are on the crystal's structure and ground state.", "Ho is calculated as trivalent, with its 4f electrons held in the core, so their moment and levels are left out. Its PAW file is pslibrary's, regenerated with an added f projector that was set by agreement with VASP.", "The gap in r²SCAN is usually too narrow, but the 4f levels that are left out, above all Pr's and Tb's, can really lie inside a wide gap, and make the real one narrower still."], "structure": {"cell": {"a": 6.418, "b": 6.822, "c": 7.514, "alpha": 110.7, "beta": 94.67, "gamma": 90.93}, "sites": [["Ho", "2i", 0.1234, 0.2214, 0.4339], ["H", "2i", 0.1663, 0.5163, 0.8183], ["H", "2i", 0.276, 0.3213, 0.8533], ["H", "2i", 0.3906, 0.7097, 0.2963], ["H", "2i", 0.5473, 0.1527, 0.932], ["H", "2i", 0.5426, 0.7629, 0.8721], ["C", "2i", 0.065, 0.9078, 0.0011], ["P", "2i", 0.3323, 0.747, 0.4797], ["O", "2i", 0.06, 0.7558, 0.8456], ["O", "2i", 0.1653, 0.9236, 0.1553], ["O", "2i", 0.1797, 0.5679, 0.4702], ["O", "2i", 0.1991, 0.9425, 0.5372], ["O", "2i", 0.2005, 0.3693, 0.7584], ["O", "2i", 0.4241, 0.2126, 0.993], ["O", "2i", 0.4685, 0.2296, 0.3898]], "relaxed_in": "r²SCAN", "starting_structure": "a measured one from the Crystallography Open Database"}, "values": {"mean_charges_e": {"Ho": 2.33, "H": 0.39, "C": 1.76, "P": 3.67, "O": -1.39}, "charges_of_unlike_sites_e": {"H1": 0.65, "H2": 0.66, "H3": -0.58, "H4": 0.61, "H5": 0.62, "O1": -1.28, "O2": -1.28, "O3": -1.55, "O4": -1.54, "O5": -1.3, "O6": -1.23, "O7": -1.55}, "mean_basin_volumes_Å3": {"Ho": 12.6, "H": 3.4, "C": 4.6, "P": 3.7, "O": 16.1}}, "ground_state": {"method": "r²SCAN", "program": "our DFT code", "energy_above_hull_meV_per_atom": 113, "magnetic_order_without_4f_moments": "none"}, "run_times": {"this_property": ["Our DFT code, r²SCAN single point with Bader charges (30 atoms, 120 k-points): 18 s on 16 vCPUs (AMD EPYC)."]}}